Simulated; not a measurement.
{"formula": "Ni2TiSn", "space_group": "P6_3/mmc", "property": "electric field gradients and quadrupole couplings", "method": {"name": "r²SCAN", "program": "our DFT code", "known_error": "In our tests on 74 crystals, 83 quadrupole couplings of various elements lay typically 10% from the measured ones, and within 25% four times in five, though small ones can be far off."}, "notes": ["The gradients are for atoms at rest. Vzz is the tensor's principal value of largest size. A coupling is the size of eQVzz/h, for the isotope's tabulated quadrupole moment Q (Stone, IAEA, INDC(NDS)-0833, 2021).", "Spin–orbit coupling is left out, which can move the gradients at and beside Sn. In our tests it moved some heavy elements' by next to nothing, and Bi's in Bi₂Se₃ by over half.", "The gradient at Ni is less sure than the known error says. In our repeats of gradients over 0.3 × 10²¹ V/m² that passed our other checks, our DFT code's and VASP's sizes differed by over a quarter at 17 of 48 sites of Ni and 12 of 44 of Ir, against 4% of all others."], "caution": "Some of these results are doubtful; see the notes after them.", "values": {"sites": {"Ni": {"Vzz_1e21_V_per_m2": -1.72, "asymmetry": 0.0, "isotope": "61Ni", "quadrupole_coupling_size_MHz": 6.75, "highest_NQR_line_MHz": 3.38}, "Ti": {"Vzz_1e21_V_per_m2": -3.78, "asymmetry": 0.0, "Vzz_axis": "along c (towards a neighbouring Ni)", "isotope": "49Ti", "quadrupole_coupling_size_MHz": 22.5, "highest_NQR_line_MHz": 4.83}, "Sn": {"Vzz_1e21_V_per_m2": 22.0, "asymmetry": 0.0}}}, "structure": {"cell": {"a": 4.185, "c": 7.67}, "sites": [["Ni", "4f", "1/3", "2/3", 0.5894], ["Ti", "2c", "1/3", "2/3", 0.25], ["Sn", "2a", 0, 0, 0]], "relaxed_in": "r²SCAN", "starting_structure": "a calculated one from the Alexandria database"}, "ground_state": {"method": "r²SCAN", "program": "our DFT code", "energy_above_hull_meV_per_atom": 96, "magnetic_order": "none"}, "notes_on_the_results": {"notes": ["At Ni and Sn, a coarser mesh of k-points may change the gradient by up to a quarter, or by 0.04 × 10²¹ V/m² where it is small.", "The remaining notes are on the crystal's structure and ground state.", "Another structure of this formula, a measured one (COD 1538588) in space group Fm-3m, lies 40 meV per atom below the crystal."]}, "run_times": {"this_property": ["Our DFT code, r²SCAN single point with electric field gradients (8 atoms, 4,400 k-points): 24 s on 16 vCPUs (Intel Xeon).", "Our DFT code, r²SCAN single point with electric field gradients (8 atoms, 2,025 k-points): 51 s on 4 vCPUs (Intel Xeon).", "Together these used 9.8 vCPU-minutes."]}}